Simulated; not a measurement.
{"formula": "CoS2", "space_group": "C2/m", "property": "relaxed structure and formation energy", "method": {"name": "r²SCAN", "program": "dft", "known_error": "On magnetic metals in our tests, it missed measured formation enthalpies by 0.08 eV per atom and volumes by 2% on average. Its competing phases and elements may have used any of our builds. Put on one zero, their energies agreed within 0.13 meV per atom in nine of ten, but about one magnetic run in fifty ended in another state."}, "notes": ["A learned potential took the relaxation's first steps, and DFT finished it. No distortion of lower symmetry was looked for, except any that an order of spins or orbitals brings, so the crystal may be unstable against one.", "The hull is built from a list of measured and predicted phases of these elements, in the same method. Most of those were relaxed by a learned potential and then loosely by DFT, which in a few left the potential's cell as it was.", "In our tests the cohesive energies of 22 transition metals missed by 0.4 eV per atom on average, and a compound carries its elements' errors in proportion.", "The states at the Fermi level are averaged over about 0.1 eV.", "A label such as Co1 counts that element's sites, in the structure's order.", "Without a U, r²SCAN can turn an insulating sulfide or selenide with moments into a metal, as r²SCAN did GaV₄S₈ in our tests, though most such metals had no gap in HSE06 either.", "r²SCAN can give a metal moments that are too large, or that the real one lacks, and can choose the wrong order."], "caution": "Some of these results are doubtful; see the notes after them.", "structure": {"cell": {"a": 16.799, "b": 3.358, "c": 4.553, "beta": 90.03}, "sites": [["Co", "2a", 0, 0, 0], ["Co", "4i", 0.3414, 0, 0.4745], ["S", "4i", 0.1213, 0, 0.809], ["S", "4i", 0.2147, 0, 0.2692], ["S", "4i", 0.4595, 0, 0.6911]], "relaxed_in": "r²SCAN", "before_relaxation": {"source": "a calculated one from the Alexandria database", "space_group": "C2/m", "cell": {"a": 16.892, "b": 3.372, "c": 4.531, "beta": 90.31}, "sites": [["Co", "2a", 0, 0, 0], ["Co", "4i", 0.342, 0, 0.4798], ["S", "4i", 0.1214, 0, 0.8049], ["S", "4i", 0.2149, 0, 0.2672], ["S", "4i", 0.4589, 0, 0.6992]]}}, "values": {"formation_energy_eV_per_atom": -0.411, "energy_above_hull_meV_per_atom": 50, "cohesive_energy_eV_per_atom": 3.96, "band_gap_eV": 0.0, "states_at_fermi_level_per_eV_per_atom": 0.2, "unenhanced_sommerfeld_coefficient_mJ_per_K2_per_mol_of_atoms": 0.47, "density_g_per_cm3": 4.77, "volume_Å3_per_atom": 14.27, "magnetic_order": "antiferromagnetic", "kind_of_order_is_decided_in_this_method": false, "net_moment_μB_per_formula_unit": 0.0, "dimensions_of_bonding": 3, "is_polar": false, "nearest_neighbours_Å": {"Co–S": 2.21, "S–S": 2.21}, "neighbours": {"Co1": "6 S (2 at 2.22 and 4 at 2.29 Å) [CoS₆ octahedron, angles 86 to 94°]", "Co2": "6 S at 2.21 to 2.32 Å [CoS₆ octahedron, angles 80 to 99°]", "S1": "3 Co (2 at 2.21 and 1 at 2.22 Å) and 1 S at 2.62 Å", "S2": "3 Co (2 at 2.25 and 1 at 2.32 Å) and 1 S at 2.62 Å", "S3": "1 S at 2.21 Å and 3 Co (1 at 2.22 and 2 at 2.29 Å)"}, "shortest_distances_of_other_pairs_Å": {"Co–Co": 3.36}, "lowest_mixture_of_other_formulas": [{"formula": "Co3S8", "space_group": "R-3", "share_of_atoms": 0.611, "formation_energy_eV_per_atom": -0.362, "structure_is_by_analogy": true}, {"formula": "Co3S4", "space_group": "Fd-3m", "share_of_atoms": 0.389, "formation_energy_eV_per_atom": -0.541, "structure_is_from": "the Materials Project"}], "energy_above_that_mixture_meV_per_atom": 21}, "measured": ["Measured on CoS2 (Pa-3): Sommerfeld coefficient 8.6 mJ/(K²·mol of atoms) (single crystal).", "Measured on CoS2 (Pa-3): Sommerfeld coefficient 7.2 mJ/(K²·mol of atoms) (single crystal).", "Measured on CoS2 (Pa-3): band gap 0 eV (a metal, no gap).", "Measured on CoS2 (cattierite, Pa-3): density 4.82 g/cm³ (from X-ray cell).", "Measured on CoS2 (cattierite, Pa-3): density 4.821 g/cm³.", "Measured on CoS2 (Pa-3): formation enthalpy -153.13 kJ/mol (298 K).", "Measured on CoS2 (Pa-3): formation enthalpy -0.529 eV per atom.", "Measured on CoS2 (Pa-3): formation enthalpy -153.2 kJ/mol (298 K).", "Measured on CoS2 (cubic pyrite, Pa-3): saturation moment per atom 0.3167 μB (single crystal, 2 K, SQUID magnetometry).", "Measured on CoS2 (pyrite, Pa-3): saturation moment per atom 0.3 μB.", "Measured on CoS2 (Pa-3): volume 14.16 Å³/atom (295 K, diffraction)."], "notes_on_the_results": {"notes": ["Through its 6 S, Co1 shares edges with 2 Co, and corners with 8 Co (Co–S–Co 119 to 123°). Through its 6 S, Co2 shares edges with 4 Co, and corners with 4 Co (Co–S–Co 119 to 123°).", "The formation energy is relative to ferromagnetic fcc Co (lower in r²SCAN than its usual form) and orthorhombic S₈.", "The crystal lies 50 meV per atom above another structure of this formula, a measured one (COD 9007682) in space group Pa-3. That structure has a formation energy of −0.460 eV per atom and 14.1 Å³ per atom, and is listed with 12 atoms in its primitive cell. On its own mesh of k-points, that structure's gap is zero in r²SCAN (a full calculation may find another magnetic order, and a gap that differs by about 1 eV).", "The magnetic order is undecided, since the lowest states are too close to rank with confidence.", "Its electrons could fill whole bands, but these overlap the next by at least 0.81 eV."]}, "run_times": {"relaxation_and_ground_state": ["The learned potential PET-OMat, first guess at the structure, which DFT may not use (9 atoms): 13 s on 4 vCPUs (Intel Xeon).", "r²SCAN single point, 2 runs (9 atoms): 16 s (80 k-points, spin-polarised) and 18 s (405 k-points, light settings) on 4 vCPUs (Intel Xeon).", "r²SCAN single point, 26 runs: from 8 s (9 atoms, 405 k-points, spin-polarised, light settings) to 3.0 min (36 atoms, 100 k-points, spin-polarised, light settings) on 16 vCPUs, summing to 10 min.", "r²SCAN relaxation, 2 runs (9 atoms, 336 k-points): 17 s (6 steps) and 20 s (spin-polarised, 7 steps) on 16 vCPUs (Intel Xeon).", "r²SCAN single point with band energies (18 atoms, 400 k-points, bands at 257 k-points, spin-polarised): 41 s on 16 vCPUs (AMD EPYC).", "Together these used 3.2 vCPU-hours."]}}